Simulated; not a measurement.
{"formula": "LiMg4V3O12", "space_group": "I-42d", "property": "effective masses", "method": {"name": "r²SCAN without spin–orbit coupling or phonons, as the bare bands' conductivity masses, averaged over each edge's carriers at 300 K", "program": "The DFT code and BoltzTraP2 26.3.1"}, "notes": ["A carrier's mass is the harmonic mean over directions.", "The distance to the next band is the least at one k-point, among the states within 0.1 eV of the edge.", "Values are capped at 50 mₑ. A heavier mass is only rough, and the interpolation's noise can make it far too light.", "Coordinates of k are in the reciprocal axes of the conventional cell.", "The remaining notes are on the crystal's structure and ground state.", "In a chromate or an alkali metal's vanadate, the gap in r²SCAN can be too wide, as four were by 15 to 23% in our tests."], "caution": "Some of these results are doubtful; see the notes after them.", "structure": {"cell": {"a": 6.856, "c": 18.85}, "sites": [["Li", "4a", 0, 0, 0], ["Mg", "8c", 0, 0, 0.275], ["Mg", "8d", 0.2572, 0.25, 0.125], ["V", "4b", 0, 0, 0.5], ["V", "8d", 0.851, 0.25, 0.125], ["O", "16e", 0.0103, 0.2117, 0.1942], ["O", "16e", 0.042, 0.2284, 0.3517], ["O", "16e", 0.0524, 0.2093, 0.5455]], "relaxed_in": "r²SCAN", "starting_structure": "a measured one from the Crystallography Open Database"}, "values": {"electron_mass_mₑ": 12, "electron_masses_by_direction_mₑ": {"in the ab plane": 7.9, "along c": "over 50"}, "electron_density_of_states_mass_mₑ": 16, "effective_density_of_conduction_states_at_300_K_per_cm3": 1.5e+21, "conduction_bottom_at": "zone-boundary point k = (0.5, 0, 0.5)", "distance_to_the_next_conduction_band_eV": 0.0, "hole_mass_mₑ": 14, "hole_masses_by_direction_mₑ": {"in the ab plane": 10, "along c": "over 50"}, "hole_density_of_states_mass_mₑ": 16, "effective_density_of_valence_states_at_300_K_per_cm3": 1.6e+21, "valence_top_at": "zone-boundary point k = (0.5, 0.5, 0)", "distance_to_the_next_valence_band_eV": 0.0}, "ground_state": {"method": "r²SCAN", "program": "dft", "energy_above_hull_meV_per_atom": 5, "magnetic_order": "none"}, "notes_on_the_results": {"notes": ["Electrons, whose edge lies at the zone-boundary point k = (0.5, 0, 0.5): 7.91 mₑ in the ab plane and over 700 along c, with a harmonic mean of 11.8. Their density-of-states mass, with all bands and valleys, is 15.6 mₑ. At the edge's own wavevector, the next band lies 0.14 eV higher. Among the states within 0.1 eV of the edge, that vertical distance falls to zero.", "Holes, whose edge lies at the zone-boundary point k = (0.5, 0.5, 0): 10.2 mₑ in the ab plane and 50 along c, with a harmonic mean of 13.9. Their density-of-states mass, with all bands and valleys, is 16.1 mₑ. Two bands meet at the edge, to within 5 meV."], "on_the_method": {"known_error": "We have no test on bands as narrow as its electrons' and holes', whose masses depend strongly on the functional, and whose real carriers often hop as small polarons."}}, "run_times": {"this_property": ["r²SCAN single point with band energies, 5 runs (40 atoms, 32 k-points): from 14 s (bands at 20 k-points) to 2.4 min (bands at 320 k-points) on 16 vCPUs (AMD EPYC), summing to 6.3 min.", "r²SCAN single point with band energies (40 atoms, 32 k-points, bands at 2 k-points): 22 s on 4 vCPUs (AMD EPYC).", "BoltzTraP2, band interpolation and Boltzmann transport (40 atoms, 21 bands, 139 irreducible k-points): 6 s on 4 vCPUs (AMD EPYC).", "Together these used 1.7 vCPU-hours."]}}